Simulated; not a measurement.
{"film": "amorphous InGaZnO₄", "defect": "an oxygen vacancy", "method": "Plane-wave PAW DFT in VASP 6.6.1, with the potentials In_d, Ga_d_GW, Zn, O and H, at 450 eV, in a periodic amorphous cell of about 72 metal atoms, made self-consistent at the one k-point (¼, ¼, ¼). Each run begins with a rough one in PBEsol, which in a charged cell gives a BRMIX warning, as it starts from neutral atoms. Every run is a single point at a structure that r²SCAN relaxed in our DFT code, in a cell that a learned potential had quenched. A defect's structure is a minimum from a search about one site. It needn't be the lowest there, nor its charge the stable one. The cell has one defect for about 100 O, and a uniform background cancels any charge. Its O are matched to the perfect film's by the least movement, which also names any vacant site, and a distance from the defect is from the nearest of that site and its H. The O K edge is the absorption of X-rays by one O's 1s electron, in the dipole approximation, as the mean of three polarisations. The cell is made self-consistent, without spin, with a whole 1s electron or half of one taken from that O and from the cell, in the meta-GGA r²SCAN or LAK. With that density held, the empty levels are found at four special k-points. A line's energy is its level, plus the cost in total energy of the whole hole in the same functional, plus one constant for each method, which puts crystalline ZnO's highest peak at 537.6 eV, the median of seven published spectra, which span 1.1 eV. Lines are Gaussians, 1 eV wide at half height, and there are no vibrations or excitations of a second electron. Everything is for 528 to 548 eV. The edge is where the cross-section first reaches 0.25 Mb, the mean energy is weighted by it, and a peak is a maximum that stands out by 3% of the highest. An initial-state shift is the depth of r²SCAN's 1s level with no hole, less the mean in the perfect cell. For that, the levels of the half of the atoms that lie furthest from the defect are aligned with the perfect cell's. The O is the hydroxyl's, or at a vacancy the one within 4 Å whose level the vacancy changes most, up or down. It's compared with the O at the same site of the perfect film. A film's spectrum would be the mean over all its O. In, Ga and Zn count as bonded to O within 2.65, 2.35 and 2.5 Å, and to H within 2.45, 2.2 and 2.25, and H to O within 1.3.", "film's_making": "The film is modelled by 8 cubic, periodic and stoichiometric cells of 168 atoms, with no surface and no hydrogen of their own. A learned potential cooled each from a melt, at 10 K/ps from 1,900 to 700 K, at no pressure. r²SCAN relaxed the cells to zero pressure, though a cube keeps a shear stress of about 1 GPa, and aged them: it put a vacancy (neutral, and +2) or a proton at each O, or a hydride beside each metal atom, relaxed, undid that and relaxed again, and kept any form that was over 0.04 eV lower with no O–O or metal–metal bond. A wider search can still find lower ones. A sputtered or ALD film isn't made so, and its structure may differ.", "known_errors": "At three sites in r²SCAN with a whole hole, a 3×3×3 mesh in place of the four k-points changed the cross-section by 1% on average, and moved the edge and peaks by at most 0.1 eV, though a faint peak can come or go. No larger cell was tried, and no second code has repeated a spectrum.", "lab_check": "Six measured peaks of crystalline β-Ga₂O₃, In₂O₃ and Mg(OH)₂ were compared with our nearest ones. On the scale that we had fixed beforehand, from the highest peaks of ZnO and MgO, r²SCAN's with a whole hole were 1.0 eV off on average, or 30% of the peaks' spacing, which misses our bar of 15%. That matched different peaks of MgO, so after seeing the spectra we set the scale here on ZnO alone. On it the miss is 0.5 eV (15%) with a whole hole in either functional, which is no fresh test. Half a hole does as well on the oxides, but gives no separate first peak in the hydroxide. The heights weren't checked, and we found no measured spectrum of a film like these or of a defect.", "series": "O K edges: oxygen vacancies in amorphous InGaZnO₄", "cell": {"name": "cell 1, site 97", "atoms_with_no_defect": "In24 Ga24 Zn24 O96", "side_Å": 12.93, "film's_density_g/cm³": 5.84}, "charge": "0", "metals_about_the_vacant_site_in_the_perfect_film": "InGa2Zn", "atoms_within_4_Å_of_the_defect_or_described_below,_by_their_numbers_in_this_cell,_xyz_in_Å": "the vacant site: 0.00 0.00 0.00; In 6: -1.06 -0.25 -1.20; Zn 66: -0.86 1.62 0.68; Ga 32: 0.37 -1.69 1.44; O 103: -0.75 -2.27 -0.07; Ga 30: 2.20 -0.57 -1.14; O 104: 0.76 -1.35 -2.06; O 74: 2.64 0.67 0.20; O 128: 1.83 -2.06 0.29; Ga 45: 1.86 1.00 1.86; O 134: 1.02 -0.43 2.63; O 152: -2.08 0.74 1.94; O 90: 0.89 2.49 1.41; O 141: -3.22 -0.36 -0.77; O 142: -1.38 0.81 -3.01; Zn 57: 0.79 -3.27 -0.95; O 148: -1.88 2.98 -0.25; O 80: 2.57 0.72 -2.51; Ga 28: -3.52 -0.10 1.10; O 149: 1.00 3.31 -1.36; O 146: -0.65 -2.67 2.57", "about_this_form": ["In r²SCAN this form's highest filled level lies 0.3 to 0.7 eV under the conduction edge. ", "The perfect film here is a lower form of the cell, to which the search for this defect led."], "O": "atom 103", "is": "the most changed O within 4 Å", "neighbours_(and_how_many_O_each_metal_has)": "Ga at 1.97 Å (4 O), Zn at 2.03 Å (5 O), In at 2.09 Å (5 O), In at 2.33 Å (4 O)", "from_the_defect_Å": 2.39, "in_the_perfect_film": "Zn at 1.96 Å (5 O), In at 2.04 Å (5 O), In at 2.13 Å (6 O)", "moved_from_there_Å": 0.74, "initial-state_shift_in_r²SCAN_eV": 0.1, "of_which_the_change_from_the_perfect_film_eV": 0.74, "absorption_in_the_perfect_film": {"cross-section_in_Mb_at_every_0.5_eV_from_528_eV": {"r²SCAN, whole hole": "0.00 0.00 0.00 0.00 0.01 0.04 0.12 0.23 0.39 0.55 0.72 0.88 0.93 1.00 0.91 0.68 0.56 0.56 0.55 0.59 0.70 0.74 0.73 0.69 0.61 0.58 0.54 0.51 0.48 0.43 0.41 0.37 0.30 0.25 0.24 0.25 0.26 0.27 0.26 0.26 0.28", "r²SCAN, half a hole": "0.00 0.00 0.00 0.01 0.04 0.10 0.17 0.26 0.38 0.50 0.67 0.84 0.98 1.07 0.98 0.80 0.74 0.66 0.64 0.74 0.83 0.87 0.89 0.82 0.76 0.70 0.67 0.70 0.66 0.60 0.54 0.44 0.35 0.30 0.30 0.30 0.30 0.28 0.27 0.29 0.31", "LAK, whole hole": "0.00 0.00 0.00 0.00 0.01 0.05 0.12 0.24 0.40 0.55 0.71 0.86 0.90 0.96 0.87 0.66 0.55 0.55 0.53 0.57 0.66 0.69 0.69 0.66 0.61 0.58 0.54 0.49 0.47 0.43 0.40 0.35 0.28 0.25 0.24 0.25 0.26 0.26 0.25 0.25 0.27"}, "peaks_in_eV_(and_Mb)": {"r²SCAN, whole hole": "534.6 (1.00), 538.5 (0.74)", "r²SCAN, half a hole": "534.5 (1.07), 538.8 (0.90)", "LAK, whole hole": "534.5 (0.97), 538.6 (0.69)"}, "edge_eV": {"r²SCAN, whole hole": 531.58, "r²SCAN, half a hole": 531.43, "LAK, whole hole": 531.54}, "mean_energy_eV": {"r²SCAN, whole hole": 538.21, "r²SCAN, half a hole": 538.41, "LAK, whole hole": 538.18}}, "absorption_with_the_defect": {"cross-section_in_Mb_at_every_0.5_eV_from_528_eV": {"r²SCAN, whole hole": "0.00 0.00 0.00 0.00 0.01 0.04 0.11 0.21 0.37 0.57 0.77 0.96 1.14 1.15 0.93 0.67 0.56 0.51 0.49 0.48 0.52 0.56 0.51 0.49 0.49 0.48 0.49 0.51 0.55 0.61 0.62 0.55 0.52 0.51 0.47 0.45 0.43 0.42 0.42 0.38 0.32", "r²SCAN, half a hole": "0.00 0.00 0.00 0.01 0.04 0.10 0.15 0.24 0.38 0.53 0.69 0.95 1.38 1.39 1.06 0.83 0.69 0.63 0.58 0.60 0.67 0.65 0.59 0.57 0.55 0.54 0.56 0.59 0.66 0.73 0.72 0.69 0.66 0.60 0.57 0.55 0.53 0.53 0.46 0.38 0.36", "LAK, whole hole": "0.00 0.00 0.00 0.00 0.01 0.05 0.13 0.23 0.39 0.60 0.80 0.98 1.10 1.04 0.83 0.63 0.54 0.50 0.49 0.48 0.51 0.52 0.46 0.44 0.45 0.46 0.48 0.49 0.51 0.58 0.61 0.56 0.53 0.50 0.47 0.46 0.44 0.43 0.42 0.36 0.31"}, "peaks_in_eV_(and_Mb)": {"r²SCAN, whole hole": "534.3 (1.18), 538.5 (0.56), 542.8 (0.63)", "r²SCAN, half a hole": "534.2 (1.47), 538.1 (0.68), 542.6 (0.74)", "LAK, whole hole": "534.1 (1.10), 538.3 (0.52), 542.9 (0.62)"}, "edge_eV": {"r²SCAN, whole hole": 531.66, "r²SCAN, half a hole": 531.52, "LAK, whole hole": 531.59}, "mean_energy_eV": {"r²SCAN, whole hole": 538.82, "r²SCAN, half a hole": 538.9, "LAK, whole hole": 538.82}}, "change_from_the_perfect_film_eV": {"edge": {"r²SCAN, whole hole": 0.08, "r²SCAN, half a hole": 0.09, "LAK, whole hole": 0.05}, "mean energy": {"r²SCAN, whole hole": 0.61, "r²SCAN, half a hole": 0.49, "LAK, whole hole": 0.63}}, "run_times": ["r²SCAN ground state, with core levels and field gradients, in VASP, 2 runs (167 to 168 atoms): 572 to 916 s each on 16 vCPUs (Intel Xeon).", "r²SCAN single point with a core hole, and its absorption at that density, in VASP, 2 runs (167 to 168 atoms): 2,034 to 2,175 s each on 16 vCPUs (AMD EPYC, Intel Xeon).", "r²SCAN single point with half a core hole, and its absorption at that density, in VASP, 2 runs (167 to 168 atoms): 2,724 to 2,816 s each on 16 vCPUs (Intel Xeon).", "LAK single point with a core hole, and its absorption at that density, in VASP, 2 runs (167 to 168 atoms): 1,707 to 2,515 s each on 16 vCPUs (Intel Xeon).", "LAK ground state, with core levels and field gradients, in VASP, 2 runs (167 to 168 atoms): 807 to 848 s each on 16 vCPUs (AMD EPYC)."]}